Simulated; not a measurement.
{"formula": "NiPd4AlP", "space_group": "P4/mmm", "property": "plasma frequency and Fermi velocity", "method": {"name": "r²SCAN", "program": "The DFT code and BoltzTraP2 26.3.1", "known_error": "In our tests on 28 metals, its plasma frequencies missed the measured ones by 13% in the median and were mostly too high, most of all in the magnets Fe and FeSn, at 1.7 and 2.6 times the measured."}, "notes": ["BoltzTraP2 interpolated the bands from 196 irreducible k-points. The sums over the Fermi surface are at 300 K, without spin–orbit coupling. The plasma frequency is Drude's, unscreened. All electrons are taken to have one mean free path λ, which isn't calculated. Correlations that make electrons heavier are left out."], "structure": {"cell": {"a": 3.882, "c": 6.518}, "sites": [["Ni", "1a", 0, 0, 0], ["Pd", "4i", 0, 0.5, 0.2768], ["Al", "1c", 0.5, 0.5, 0], ["P", "1b", 0, 0, 0.5]], "relaxed_in": "r²SCAN", "starting_structure": "a calculated one from the Open Quantum Materials Database"}, "values": {"plasma_frequency_eV": 3.02, "rms_fermi_velocity_1e5_m_per_s": 6.0, "resistivity_times_mean_free_path_1e-16_ohm_m2": 34.6, "lowest_plasma_frequency_eV": 2.83, "highest_plasma_frequency_eV": 3.37, "resistivity_times_mean_free_path_along_best_axis_1e-16_ohm_m2": 28.3, "resistivity_times_mean_free_path_along_worst_axis_1e-16_ohm_m2": 38.9}, "ground_state": {"method": "r²SCAN", "program": "dft", "energy_above_hull_meV_per_atom": 67, "magnetic_order": "none"}, "notes_on_the_results": {"notes": ["The plasma frequency is 2.83 eV in the ab plane and 3.37 along c, with a root mean square of 3.02. On their own k-mesh, these sums have 0.14 states per eV and atom at the Fermi level.", "The resistivity times λ is 38.9 × 10⁻¹⁶ Ω m² in the ab plane and 28.3 along c, with a harmonic mean of 34.6."]}, "run_times": {"this_property": ["r²SCAN single point with band energies, 2 runs (7 atoms, 432 k-points): 14 s (bands at 84 k-points) and 18 s (bands at 196 k-points) on 4 vCPUs (AMD EPYC).", "r²SCAN single point with band energies (7 atoms, 432 k-points, bands at 320 k-points): 10 s on 16 vCPUs (AMD EPYC).", "BoltzTraP2, band interpolation and Boltzmann transport, 2 runs (7 atoms, 6 bands): 6 s (196 irreducible k-points) and 7 s (84 irreducible k-points) on 4 vCPUs (AMD EPYC).", "Together these used 5.7 vCPU-minutes."]}}